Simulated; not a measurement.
{"formula": "Y3Ir", "space_group": "Pnma", "property": "surface energy and work function", "of": {"face": "(0 1 0)", "termination": "Y, with YIr at 1.73 Å beneath it as cut"}, "method": {"name": "r²SCAN on a slab", "program": "dft", "known_error": "In our r²SCAN tests, work functions were 0.2 eV too low on average and up to 0.7 (37 faces of 16 crystals), and five elements' mean surface energies within 21% of measurement; compounds' are untested."}, "notes": ["The surface stress is rough: in our test on one face of a metal, it went from 0.8 to 1.9 N/m with the mesh and the thickness.", "The cut breaks 29.9 Y–Y (3.52 to 3.62 Å) and 8.6 Y–Ir (3.27 Å) bonds per nm², for the two new faces together.", "The slab is bare and stoichiometric. A learned potential (PET-OMat) chose its cut and starting positions, from which r²SCAN relaxed it. A reconstruction may have been missed, and no other thickness was tried.", "The values leave out spin–orbit coupling."], "caution": "The crystal's structure or ground state is in some doubt; see the notes after the results.", "structure": {"cell": {"a": 7.242, "b": 9.297, "c": 6.456}, "sites": [["Y", "4c", 0.0388, 0.25, 0.1312], ["Y", "8d", 0.173, 0.0644, 0.6775], ["Ir", "4c", 0.3848, 0.25, 0.9607]], "relaxed_in": "r²SCAN", "starting_structure": "a calculated one from the Materials Project", "slab": {"atoms": 32, "thickness_A": 18.6, "surface_cell": {"a": 6.46, "b": 7.24, "gamma": 90.0}}}, "values": {"surface_energy_J_per_m2": 1.02, "work_function_eV": 2.88, "tensile_surface_stress_averaged_over_directions_N_per_m": 0.9, "outer_atoms_move_out_from_slab_middle_A": {"Y": -0.16}}, "ground_state": {"method": "r²SCAN", "program": "dft", "energy_above_hull_meV_per_atom": 2, "magnetic_order": "none"}, "notes_on_the_results": {"notes": ["The remaining notes are on the crystal's structure and ground state.", "Spin–orbit coupling takes the ground state's density of states at the Fermi level from 0.98 to 0.78 per eV per atom. So large a change may come from a sharp peak, and is then unreliable."]}, "run_times": {"this_property": ["The learned potential PET-OMat, first guess at the structure, which DFT may not use (16 atoms): 10 s on 4 vCPUs (AMD EPYC).", "The learned potential PET-OMat, screening and relaxations of candidate slabs, 3 runs (at most 112 atoms): from 55 s (1 face) to 3.8 min (14 faces) on 16 vCPUs (AMD EPYC), summing to 5.8 min.", "r²SCAN relaxation in a fixed cell, 4 runs (32 atoms, cell with vacuum): from 59 s (30 k-points, 5 steps) to 93 s (20 k-points, 5 steps) on 16 vCPUs, summing to 5.3 min.", "r²SCAN single point, 7 runs: from 22 s (16 atoms, 504 k-points) to 1.7 min (32 atoms, 54 k-points, cell with vacuum) on 16 vCPUs (AMD EPYC), summing to 6.4 min.", "Together these used 4.7 vCPU-hours.", "These runs were for 4 cuts of its faces together."]}}